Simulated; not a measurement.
{"formula": "Pb2YbSbO6", "space_group": "C2/m", "property": "orbital make-up of the electronic states", "method": {"name": "r²SCAN, with Löwdin's projections of the states", "program": "our DFT code", "known_error": "In our tests on 61 crystals, our DFT code and VASP agreed within 0.05 eV on a centre and 1 point on a share nine times in ten, but another choice of orbitals often changes a share by 10 to 60% of itself, and typically moves a centre by 0.1 eV, or by 0.3 for an early metal's d and 0.7 for a metal's p."}, "notes": ["Our DFT code projects the states on free atoms' orbitals, made orthogonal by Löwdin's method, and our own script averages over energy, so counts and shares are approximate.", "A shell's centre is the mean energy of the middle 80% of its filled states, over all its element's atoms, and its marks are the means around their 10% and 90% points. Its count includes its share of the bonds, so a formally empty shell has one too.", "What a shell has below the lowest energy that is counted, as in the 2s bands of N, O and F, is left out, so its count can be short.", "Energies are from the valence-band top, and states are counted down to −12 eV, or −17 for Pb 6s and Sb 5s. A shell may have gaps between its marks, so its centre is a mean and needn't be a level. Weight in a distant band can pull a mark far out, and the centre too.", "The shares of the highest filled and the lowest empty state are means over any states that are degenerate with them. Those within 0.3 eV can differ, since a flatter band nearby can outweigh that state.", "The rest of the states lies in shells that aren't named, such as most elements' outer s, or in no orbital, as between the atoms. Most metals' empty p shells aren't projected on, so their neighbours' counts and shares take in part of that weight.", "The d shell of Yb is wide enough to take in part of the neighbours' states, so its weight in the filled states can be too high.", "These states are calculated without spin–orbit coupling, which would split Pb 6p, Sb 5p and Yb 4f.", "The remaining notes are on the crystal's structure and ground state.", "r²SCAN binds trivalent Yb too weakly, by about 0.6 eV for each Yb atom beyond its usual error, and divalent YbCl₂ by 0.4, in our tests against measurement. It also puts Yb's filled 4f levels too high, which narrows the gap of a compound of divalent Yb or closes it.", "Beside the open 4f shell of trivalent Ce, Eu or Yb, the gap in r²SCAN usually opens at the 4f levels, and was 4 to 8 times too narrow in our tests on five oxides.", "With spin–orbit coupling a gap in r²SCAN is usually too narrow, so it needn't be nearer the real one than the gap without.", "r²SCAN can choose the wrong magnetic order, or give one to a crystal that really has none."], "caution": "The crystal's structure or ground state is in some doubt; see the notes after the results.", "structure": {"cell": {"a": 9.981, "b": 5.833, "c": 5.9, "beta": 124.92}, "sites": [["Pb", "4i", 0.2461, 0, 0.7254], ["Yb", "2a", 0, 0, 0], ["Sb", "2d", 0, 0.5, 0.5], ["O", "4i", 0.2645, 0, 0.1955], ["O", "8j", 0.0451, 0.2597, 0.3107]], "relaxed_in": "r²SCAN", "starting_structure": "a guess, made by putting other elements into another crystal's structure, and relaxing or resizing it with learned potentials"}, "values": {"filled_shells": {"Pb 6s": {"electrons_per_atom": 1.8, "centre_eV": -5.55, "lower_mark_eV": -7.3, "upper_mark_eV": -0.5}, "Pb 6p": {"electrons_per_atom": 0.9, "centre_eV": -2.96, "lower_mark_eV": -4.5, "upper_mark_eV": -1.5}, "Yb 5d": {"electrons_per_atom": 1.4, "centre_eV": -4.08, "lower_mark_eV": -7.2, "upper_mark_eV": -1.5}, "Yb 4f": {"electrons_per_atom": 13.0, "centre_eV": -1.4, "lower_mark_eV": -2.5, "upper_mark_eV": -0.4}, "Sb 5s": {"electrons_per_atom": 0.7, "centre_eV": -7.99, "lower_mark_eV": -8.2, "upper_mark_eV": -7.3}, "Sb 5p": {"electrons_per_atom": 1.1, "centre_eV": -4.74, "lower_mark_eV": -5.5, "upper_mark_eV": -3.8}, "O 2p": {"electrons_per_atom": 5.0, "centre_eV": -2.37, "lower_mark_eV": -5.4, "upper_mark_eV": -0.7}}, "shares_within_0.3_eV_of_the_valence_band_top_percent": {"O 2p": 46, "Yb 4f": 44, "Pb 6s": 8, "Pb 6p": 1, "the rest": 1}, "shares_within_0.3_eV_of_the_conduction_band_bottom_percent": {"Yb 4f": 91, "O 2p": 7, "the rest": 1}, "shares_of_the_highest_filled_state_percent": {"O 2p": 50, "Yb 4f": 44, "Pb 6s": 4, "the rest": 1}, "shares_of_the_lowest_empty_state_percent": {"Yb 4f": 93, "O 2p": 5, "Sb 5s": 1, "the rest": 1}, "other_spins_edge_below_the_valence_band_top_eV": 0.04, "other_spins_edge_above_the_conduction_band_bottom_eV": 1.98, "top_and_bottom_have_opposite_spins": false}, "ground_state": {"method": "r²SCAN", "program": "our DFT code", "energy_above_hull_meV_per_atom": 19, "magnetic_order": "ferromagnetic", "kind_of_order_is_decided_in_this_method": false}, "notes_on_the_results": {"notes": ["The remaining notes are on the crystal's structure and ground state.", "Another structure of this formula, one built by analogy with a form of Pb₂TmSbO₆, in space group C2/c, lies 6 meV per atom below the crystal.", "The magnetic order is undecided, since the lowest states are too close to rank with confidence.", "The gap depends on the order: in r²SCAN and on the same k-points, another state, with opposed spins and no net moment, has a gap that is 0.06 eV wider."]}, "run_times": {"this_property": ["Our DFT code, r²SCAN single point with density of states (10 atoms, 7×7×7 k-mesh, 14×14×14 k-mesh for the density of states, spin-polarised): 2.6 min on 16 vCPUs (Intel Xeon)."]}}